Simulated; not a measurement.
{"material": "amorphous Al₆₇Si₁₇La₁₆ oxide", "nominal_atomic_percent": {"Al": 25.92, "La": 6.19, "O": 61.32, "Si": 6.58}, "how_its_cells_were_made": "The learned potential PET-MAD-S 1.6 cooled 6 melts of about 100 atoms (starting temperature 3200 to 3800 K) at 71 to 83 K/ps, with its pressure corrected to DFT's, to 45% of their starting temperature, and then to 300 K in a few ps. VASP, in r²SCAN+rVV10 without spin, then relaxed each glass's atoms and volume at 0 K. Springs kept the hot anions from pairing. So fast a quench leaves more disorder than a real glass has, and the composition may really crystallise or unmix.", "cell": "Number 3 of 6. One cell's values scatter about the glass's.", "atoms_in_the_cell": {"Al": 26, "La": 6, "O": 62, "Si": 7}, "structure": {"method": "A learned potential's quench, last relaxed in r²SCAN+rVV10 by our DFT code.", "cubic_cell_side_angstrom": 10.724, "positions_angstrom": {"Al": [[2.15, 3.48, 1.52], [8.09, 5.28, 5.12], [4.15, 6.05, 8.06], [8.33, 1.93, 1.56], [9.46, 4.14, 2.81], [3.0, 5.37, 3.19], [6.95, 7.1, 6.93], [6.91, 7.35, 9.64], [4.87, 7.48, 2.54], [0.27, 6.58, 3.11], [2.99, 6.45, 0.24], [10.51, 3.95, 0.26], [3.89, 2.57, 4.11], [1.06, 0.07, 8.04], [5.61, 9.55, 8.39], [6.56, 1.66, 7.57], [3.77, 0.89, 9.14], [4.52, 10.16, 3.79], [9.1, 6.61, 0.66], [2.66, 8.35, 8.74], [9.36, 9.82, 0.8], [7.17, 10.07, 5.67], [4.95, 1.5, 1.47], [1.77, 0.47, 0.62], [4.48, 9.43, 0.35], [4.42, 3.76, 10.16]], "La": [[1.73, 3.35, 8.24], [6.36, 4.58, 1.82], [2.0, 8.26, 5.32], [10.55, 7.21, 8.59], [0.51, 1.45, 3.95], [7.93, 4.37, 8.99]], "O": [[8.8, 4.45, 6.55], [6.18, 3.35, 7.35], [3.95, 9.42, 9.21], [1.95, 7.31, 9.9], [2.75, 1.94, 5.25], [4.68, 5.84, 3.09], [7.83, 1.84, 8.78], [1.79, 6.26, 4.06], [5.47, 9.92, 1.83], [10.26, 7.93, 3.93], [9.32, 8.26, 0.04], [4.36, 0.57, 0.1], [9.95, 5.51, 10.25], [1.14, 7.62, 1.9], [6.11, 4.04, 10.23], [6.31, 8.97, 9.91], [4.13, 3.12, 1.08], [2.61, 5.33, 1.48], [1.17, 10.72, 6.06], [8.18, 7.07, 5.5], [4.35, 1.13, 3.16], [9.3, 2.19, 3.02], [0.5, 5.17, 7.23], [6.63, 7.76, 2.56], [10.12, 4.98, 4.54], [3.92, 8.51, 3.55], [7.02, 0.95, 6.12], [2.79, 0.82, 7.6], [1.82, 0.74, 9.65], [0.37, 3.93, 2.01], [0.29, 2.88, 6.03], [9.58, 5.98, 2.2], [7.41, 6.27, 0.19], [1.27, 9.11, 8.16], [1.53, 9.88, 3.49], [2.7, 9.7, 1.08], [6.41, 8.88, 6.9], [6.61, 2.02, 1.67], [10.55, 7.86, 6.4], [0.33, 10.14, 1.21], [6.32, 9.89, 4.1], [3.71, 5.36, 9.66], [5.75, 6.71, 8.36], [8.79, 9.6, 5.36], [1.78, 1.71, 1.79], [9.03, 0.82, 0.17], [5.17, 3.45, 4.85], [1.51, 3.67, 10.5], [3.8, 2.65, 9.02], [2.78, 3.64, 3.31], [3.79, 10.24, 5.45], [8.74, 3.61, 1.0], [3.22, 7.37, 7.4], [7.82, 4.5, 3.58], [10.02, 2.91, 9.5], [5.38, 0.55, 8.28], [8.13, 7.02, 8.32], [4.3, 7.59, 0.81], [4.03, 4.77, 6.89], [8.21, 9.99, 2.11], [10.12, 0.46, 8.44], [6.42, 5.54, 5.99]], "Si": [[10.38, 4.36, 6.08], [2.72, 0.55, 6.02], [9.44, 8.15, 5.28], [9.28, 1.45, 9.35], [5.41, 4.23, 6.23], [6.82, 9.36, 2.6], [1.45, 9.16, 2.05]]}}, "density": {"method": "The volume that VASP's r²SCAN+rVV10 gave after the learned potential's quench.", "known_error": "It was 4% from the measured density (root mean square) in 45 oxide glasses and dense films.", "g_per_cm3": 3.67}, "thermal_conductivity": {"method": "Calculated by the harmonic theory of Allen and Feldman, in r²SCAN+rVV10 without spin, by our plane-wave PAW DFT code. That relaxed the cell's atoms again at its volume, to 0.003 eV/Å, and found its force constants by perturbation theory, at 500 eV and Γ. They were interpolated to 4×4×4 wavevectors, with the long-ranged forces of the Born charges. A mode's diffusivity sums its couplings to the others by the heat flux, and we gave that sum's delta function a Gaussian's standard deviation of 1.4 meV, which is four spacings of the lower half of the modes. The modes have Bose–Einstein statistics, and the structure is frozen at every temperature. Anharmonicity, the long free paths of sound waves, any electrons' heat and a film's interfaces are left out.", "known_error": "It usually reads low, and it failed its check on films. For about 55 bulk oxide glasses at room temperature, it gave a median 0.8 of the measured value, and 0.65 to 1.1 for eight in ten. About a quarter of those were measured as diffusivities, which we multiplied by our own heat capacities. For 19 oxide and nitride films the median was 0.8 too, but that range was 0.5 to 1.6, and it predicted the changes between one laboratory's films no better than assuming none. In–Zn and In–Ga–Zn oxides read 0.45 to 0.75, and no oxide of Hf or Zr could be checked. Other temperatures are nearly unchecked, and the cold values can be much lower still, as Si₃N₄'s was at 100 K.", "at_300_k_w_per_m_k": 1.04, "along_x_y_and_z_at_300_k_w_per_m_k": [1.03, 1.07, 1.02], "by_temperature_w_per_m_k": {"100 K": 0.458, "150 K": 0.679, "200 K": 0.84, "250 K": 0.956, "300 K": 1.04, "400 K": 1.15, "500 K": 1.21, "600 K": 1.25}}, "dielectric_response": {"method": "Perturbation theory in r²SCAN+rVV10 by our DFT code, on a shifted 2×2×2 mesh, with the ions' part from the harmonic modes at Γ. One soft mode can dominate that part in a cell.", "known_error": "These weren't themselves checked against measurements. In 356 oxide cells both constants were a median 2% above those of a method in VASP, whose static constant erred by about 25% against measured oxides. That one was 1.6 to 1.8 times too high for five of nine films with much La or Zr, and only 0.4 to 0.6 of the four highest measured constants, those of Nb₂O₅, SrTa₂O₆, LaLuO₃ and a bismuth borate.", "electronic_dielectric_constant": 2.93, "static_dielectric_constant": 11.8, "mean_born_charges_e": {"Al": 2.75, "La": 3.96, "O": -1.89, "Si": 3.08}}, "run_times": ["r²SCAN+rVV10 relaxation, perturbation theory with a field and Allen–Feldman sums in our DFT code (101 atoms): 462 s on 16 vCPUs (AMD EPYC)."]}